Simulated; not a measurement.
{"formula": "Li2LaNpF8", "space_group": "I-4", "property": "effective masses", "method": {"name": "r²SCAN without spin–orbit coupling or phonons, as the bare bands' conductivity masses, averaged over each edge's carriers at 300 K", "program": "The DFT code and BoltzTraP2 26.3.1"}, "notes": ["A carrier's mass is the harmonic mean over directions.", "The distance to the next band is the least at one k-point, among the states within 0.1 eV of the edge.", "The masses are averaged over magnetic domains.", "The moments are held in their order, which a real crystal may have lost at 300 K. Another order, even of nearly the same energy, can halve or double a heavy mass.", "Values are capped at 50 mₑ. A heavier mass is only rough, and the interpolation's noise can make it far too light.", "In reality an actinide's 5f bands are much changed by spin–orbit coupling and by correlation, which are left out, so the figures for any edge that is made of them are only a rough guide.", "The remaining notes are on the crystal's structure and ground state.", "A partly filled 5f shell has several states in r²SCAN, and a calculation can end in one that is up to 0.1 eV per atom above the lowest, with another gap and another ranking of the magnetic orders.", "The ground state's moments on neptunium are the spins alone, without the orbital moments that spin–orbit coupling brings. The real moments on neptunium, and their order, may be quite different, or they may vanish.", "r²SCAN puts the filled 5f levels of neptunium too high and the empty ones too low, so the real gap may be much wider than r²SCAN's, as it was by 1.5 to 2 eV in our tests of three dioxides.", "With spin–orbit coupling a gap in r²SCAN is usually too narrow, so it needn't be nearer the real one than the gap without.", "r²SCAN can choose the wrong magnetic order, or give one to a crystal that really has none."], "caution": "Some of these results are doubtful; see the notes after them.", "values": {"electron_mass_mₑ": "over 50", "electron_masses_by_direction_mₑ": {"in the ab plane": "over 50", "along c": "over 50"}, "electron_density_of_states_mass_mₑ": 34, "effective_density_of_conduction_states_at_300_K_per_cm3": 5e+21, "distance_to_the_next_conduction_band_of_its_spin_eV": 0.04, "hole_mass_mₑ": "over 50", "hole_masses_by_direction_mₑ": {"in the ab plane": "over 50", "along c": "over 50"}, "hole_density_of_states_mass_mₑ": 40, "effective_density_of_valence_states_at_300_K_per_cm3": 6.3e+21, "distance_to_the_next_valence_band_of_its_spin_eV": 0.05}, "structure": {"cell": {"a": 5.301, "c": 11.578}, "sites": [["Li", "2a", 0, 0, 0], ["Li", "2c", 0, 0.5, 0.25], ["La", "2b", 0, 0, 0.5], ["Np", "2d", 0, 0.5, 0.75], ["F", "8g", 0.1507, 0.2716, 0.9193], ["F", "8g", 0.1541, 0.7721, 0.3296]], "relaxed_in": "r²SCAN", "starting_structure": "a calculated one from the Alexandria database"}, "ground_state": {"method": "r²SCAN", "program": "dft", "energy_above_hull_meV_per_atom": 49, "magnetic_order": "antiferromagnetic"}, "notes_on_the_results": {"notes": ["Electrons: 1200 mₑ in the ab plane and 340 along c, with a harmonic mean of 650. Their density-of-states mass, with all bands and valleys, is 33.9 mₑ. At the edge's own wavevector, the next band of its spin lies 0.05 eV higher. Among the states within 0.1 eV of the edge, that vertical distance falls to about 0.04 eV.", "Holes: 3800 mₑ in the ab plane and 11000 along c, with a harmonic mean of 4800. Their density-of-states mass, with all bands and valleys, is 39.7 mₑ. At the edge's own wavevector, the next band of its spin lies 0.05 eV lower. Among the states within 0.1 eV of the edge, that vertical distance is no smaller.", "The gap of these bands, 2.06 eV, is well under HSE06's, 4.08, so their edges may be other states than the real ones, or have other shapes.", "The magnetic cell is twice as large as the crystal's primitive cell. That folds the bands, so the next band can be the same one, brought from another wavevector.", "The remaining notes are on the crystal's structure and ground state.", "In its magnetic order, a distortion strains the crystal by up to 0.6% and shifts atoms by up to 0.02 Å, which is averaged out in the structure that is given."], "on_the_method": {"known_error": "We have no test on magnets or on bands as narrow as its electrons' and holes', whose masses depend strongly on the functional, and whose real carriers often hop as small polarons."}}, "run_times": {"this_property": ["r²SCAN single point with band energies, 5 runs (24 atoms, 140 k-points, spin-polarised): from 3.7 min (bands at 36 k-points) to 12 min (bands at 320 k-points) on 16 vCPUs (Intel Xeon), summing to 34 min.", "BoltzTraP2, band interpolation and Boltzmann transport (24 atoms, 38 bands, 86 irreducible k-points): 17 s on 4 vCPUs (Intel Xeon).", "Together these used 9.1 vCPU-hours."]}}